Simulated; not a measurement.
{"formula": "Mo2BC", "space_group": "Cmcm", "property": "the elastic constants, and the bulk, shear and Young's moduli", "method": {"name": "small strains, starting from the crystal as relaxed in r²SCAN", "program": "VASP 6.6.1", "run_in": "r²SCAN", "as_run": ["VASP strained the relaxed crystal, in r²SCAN."], "in_general": "The cell is strained slightly along each independent direction, its atoms are relaxed, and the elastic constants are read from the stresses, in the ground state's own method and magnetic order. The moduli are Hill's means for a dense polycrystal at 0 K. They say how a perfect crystal gives at first, and nothing of when it yields or breaks. Our DFT code, VASP or ABINIT gives the forces and stresses, and our own scripts fit the constants to them. Outside our DFT code they also relax the atoms, and they correct VASP's stress for its cutoff."}, "notes": ["VASP strained the relaxed crystal, in r²SCAN."], "values": {"bulk_modulus_in_GPa": 333, "shear_modulus_in_GPa": 195, "Young's_modulus_in_GPa": 491}, "structure": {"cell": {"a": 3.096, "b": 17.412, "c": 3.067}, "sites": [["Mo", "4c", 0, 0.0717, 0.25], ["Mo", "4c", 0, 0.3154, 0.25], ["B", "4c", 0, 0.4716, 0.25], ["C", "4c", 0, 0.1914, 0.25]], "relaxed_in": "r²SCAN", "starting_structure": "a calculated one from the Materials Project"}, "notes_on_the_results": {"notes": ["Elastic constants in GPa (atoms relaxed under strains of about 2%, x along a and y in the plane of a and b): C₁₁ = 559, C₁₂ = 213, C₁₃ = 220, C₂₂ = 581, C₂₃ = 205, C₃₃ = 586, C₄₄ = 178, C₅₅ = 265, C₆₆ = 183.", "A polycrystal, by Hill's mean: bulk modulus 333 GPa, shear modulus 195 GPa, Young's modulus 491 GPa, Poisson's ratio 0.25."]}, "run_times": {"this_calculation": ["The learned potential PET-OMat, finite-difference Hessian to precondition DFT's relaxation, 6 runs (8 atoms): 9 to 10 s each on 4 vCPUs (AMD EPYC), summing to 55 s.", "VASP, r²SCAN relaxation in a fixed cell for the elastic constants, 6 runs (8 atoms, 22×22×22 k-mesh): from 1.9 h (4 steps) to 3.9 h (5 steps) on 32 vCPUs, summing to 18 h.", "Together these used 587 vCPU-hours."]}}